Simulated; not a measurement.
{"formula": "PdInBi", "space_group": "F-43m", "property": "Bader charges", "method": {"name": "r²SCAN, with Bader's analysis of the density", "program": "our DFT code", "known_error": "In our tests on over 100 crystals, our DFT code's and VASP's mean charges of an element differed by 0.01 e in the median, and by about 0.3 e at most, in perchlorates, where our DFT code's match a calculation with all the electrons."}, "notes": ["A Bader charge is not an oxidation state: in a salt it's usually smaller, and in an alloy it also counts how the atoms share the space.", "Our own script averages the atoms' charges, and gives any maximum of the density on a bond between two like atoms of a non-metal or metalloid to those atoms.", "Electrons between the atoms, as in an electride, count as an atom's unless the density has a maximum there.", "The values leave out spin–orbit coupling."], "values": {"mean_charges_e": {"Pd": -0.69, "In": 0.52, "Bi": 0.17}, "mean_basin_volumes_Å3": {"Pd": 21.5, "In": 22.3, "Bi": 28.5}}, "structure": {"cell": {"a": 6.614}, "sites": [["Pd", "4a", 0, 0, 0], ["In", "4c", 0.25, 0.25, 0.25], ["Bi", "4d", 0.75, 0.75, 0.75]], "relaxed_in": "r²SCAN", "starting_structure": "a calculated one from the Alexandria database"}, "ground_state": {"method": "r²SCAN", "program": "our DFT code", "energy_above_hull_meV_per_atom": 67, "magnetic_order": "none"}, "run_times": {"this_property": ["Our DFT code, r²SCAN single point with Bader charges (3 atoms, 14×14×14 k-mesh): 10 s on 4 vCPUs (AMD EPYC)."]}}